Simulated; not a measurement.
{"formula": "Hg(AsF6)Br", "space_group": "P1", "property": "spin–orbit splittings at the band edges", "method": {"name": "r²SCAN with spin–orbit coupling", "program": "dft", "known_error": "In our tests on 11 semiconductors with no atom heavier than tellurium, r²SCAN's split-off energies were typically 5% under the measured ones (in Carrier and Wei, arXiv:cond-mat/0403409), while its gaps are usually too narrow, and its spin splittings have had only one test against measurement (Sakano et al., arXiv:1205.3005)."}, "notes": ["The bands, and so the gap, were made self-consistent with spin–orbit coupling, with no atom moved.", "Coordinates of k are in the reciprocal axes of the conventional cell.", "The remaining notes are on the crystal's structure and ground state.", "The gap of a halide in r²SCAN+rVV10 is typically 25 to 35% too narrow, by our tests."], "values": {"r²SCAN_gap_without_the_coupling_eV": 2.19, "r²SCAN_gap_with_the_coupling_eV": 2.17, "valence_top_at": "near k = (0.46, 0, 0.04)", "conduction_bottom_at": "Γ", "valence_spin_splitting_meV": 13, "valence_spin_splitting_coefficient_α_eV_Å": 0.11, "conduction_spin_splitting_meV": 0, "conduction_spin_splitting_coefficient_α_eV_Å": 0.1}, "structure": {"cell": {"a": 4.637, "b": 5.338, "c": 5.906, "alpha": 93.18, "beta": 89.72, "gamma": 100.27}, "sites": [["Hg", "1a", 0, 0, 0], ["As", "1a", 0.9857, 0.4416, 0.6173], ["Br", "1a", 0.4847, 0.9215, 0.1625], ["F", "1a", 0.1316, 0.3633, 0.3584], ["F", "1a", 0.1936, 0.7472, 0.6295], ["F", "1a", 0.2665, 0.3303, 0.7605], ["F", "1a", 0.7074, 0.5467, 0.4842], ["F", "1a", 0.7846, 0.1314, 0.6291], ["F", "1a", 0.8455, 0.511, 0.887]], "relaxed_in": "r²SCAN+rVV10", "starting_structure": "a calculated one from the Alexandria database"}, "ground_state": {"method": "r²SCAN+rVV10", "program": "dft", "energy_above_hull_meV_per_atom": 0, "magnetic_order": "none"}, "notes_on_the_results": {"notes": ["Without the coupling, neither edge is a threefold level that lies clear of the other bands, so no split-off energy is given.", "Spins at the valence edge: the band's two branches lie 13 meV apart. The edge lies 0.072 Å⁻¹ from the zone-boundary point k = (0.5, 0, 0), where time reversal makes them meet, and 1.7 meV higher than the band there. Near that point they part by 2αk, with a linear coefficient α of 0.11 eV Å roughly along [1 0 0] and next to nothing across it. The spins keep mostly to one axis, roughly along [1 −3 −1]. Their component along it makes up 96% of their squared length, with each direction of k weighted by its splitting squared. Rashba's pattern makes up 36% of the spins' squared length, with the same weights.", "Spins at the conduction edge: the band's two branches lie within 1 meV of each other. Near Γ they part by 2αk, with a linear coefficient α of 0.10 eV Å roughly along [3 −1 −1], 0.07 roughly along [2 3 2], and next to nothing at right angles to both. The spins circle round the point at right angles to k, in Rashba's pattern. Their component along any one axis makes up at most 65% of their squared length, with each direction of k weighted by its splitting squared. Rashba's pattern makes up 97% of the spins' squared length, with the same weights."]}, "run_times": {"this_property": ["r²SCAN single point (9 atoms, 60 k-points): 13 s on 4 vCPUs (Intel Xeon).", "r²SCAN single point (9 atoms, 280 k-points): 6 s on 16 vCPUs (AMD EPYC).", "r²SCAN single point with band energies (9 atoms, 60 k-points, bands at 229 k-points): 13 s on 16 vCPUs (Intel Xeon).", "r²SCAN single point with band energies, 2 runs (9 atoms, 60 k-points): 9 s (bands at 29 k-points) and 11 s (bands at 15 k-points) on 4 vCPUs.", "r²SCAN+SOC single point with band energies (9 atoms, 60 k-points, with a search for the band edges over many further k-points): 34 s on 16 vCPUs (Intel Xeon).", "Together these used 16 vCPU-minutes."]}}